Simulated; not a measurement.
{"formula": "ZnB12O14(OH)10", "space_group": "P2_1/c", "property": "the band gap in the modified Becke–Johnson potential, a semilocal stand-in for a hybrid", "method": {"name": "the mBJ potential, starting from the crystal as relaxed in r²SCAN+rVV10", "program": "VASP 6.6.1", "run_in": "mBJ", "in_general": "Tran and Blaha's potential (2009) is made for gaps. It is self-consistent on the ground state's structure and magnetic order, without spin–orbit coupling. In our tests against measured gaps, it erred by 0.2 eV without bias for 29 common s–p semiconductors, where r²SCAN was 0.55 too low. mBJ averaged 0.7 too low for wide-gap insulators, 0.4 for empty d shells and 1.3 for copper(I). Open d shells can be far off. VASP gives the potential and its levels, and our own scripts find the band edges.", "caveats": ["The authors of mBJ fitted its two parameters to the measured band gaps of 23 solids, and this crystal may have been among them."]}, "structure": {"cell": {"a": 11.416, "b": 8.519, "c": 8.615, "beta": 102.65}, "sites": [["Zn", "2a", 0, 0, 0], ["H", "4e", 0.1827, 0.117, 0.3492], ["H", "4e", 0.2093, 0.6421, 0.5066], ["H", "4e", 0.2659, 0.5925, 0.0693], ["H", "4e", 0.3235, 0.2252, 0.7043], ["H", "4e", 0.41, 0.0988, 0.9317], ["B", "4e", 0.0201, 0.247, 0.7511], ["B", "4e", 0.0861, 0.5184, 0.2037], ["B", "4e", 0.1471, 0.2039, 0.557], ["B", "4e", 0.2825, 0.0396, 0.14], ["B", "4e", 0.3512, 0.6011, 0.897], ["B", "4e", 0.4745, 0.5987, 0.7077], ["O", "4e", 0.0106, 0.0775, 0.7678], ["O", "4e", 0.0495, 0.2133, 0.1], ["O", "4e", 0.0842, 0.6762, 0.222], ["O", "4e", 0.1309, 0.202, 0.3812], ["O", "4e", 0.1606, 0.455, 0.116], ["O", "4e", 0.1864, 0.5353, 0.5252], ["O", "4e", 0.2653, 0.2142, 0.1194], ["O", "4e", 0.2751, 0.0033, 0.3042], ["O", "4e", 0.3293, 0.6539, 0.0373], ["O", "4e", 0.3985, 0.0006, 0.1103], ["O", "4e", 0.4196, 0.1422, 0.8295], ["O", "4e", 0.4514, 0.8464, 0.3483]], "relaxed_in": "r²SCAN+rVV10", "starting_structure": "a measured one from the Crystallography Open Database"}, "values": {"band_gap_in_mBJ_in_eV": 8.76, "excess_of_the_least_direct_gap_over_the_band_gap_in_mBJ_in_eV": 0}, "notes_on_the_results": {"notes": ["Band gap in mBJ, by VASP, on the structure that r²SCAN+rVV10 gave: 8.76 eV, direct, at Γ.", "The potential's strength c, which follows from the cell's mean of |∇ρ|/ρ, is 1.47. Becke and Johnson's own potential has c = 1.", "Band gap in r²SCAN+rVV10 itself, by our DFT code in the ground state: 6.39 eV, direct, at Γ."]}, "run_times": {"this_calculation": ["VASP, mBJ ground state and band-edge search (94 atoms, 12 k-points): 82 min on 16 vCPUs (AMD EPYC)."]}}